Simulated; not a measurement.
{"formula": "Cr2.25Ta0.75B4", "space_group": "Immm", "property": "random alloy", "of": {"alloy": "(Cr1-xTax)3B4", "x": 0.25}, "method": {"name": "r²SCAN on a special quasirandom cell of 56 atoms, at 0 K and without the entropy of mixing", "program": "The DFT code, and icet 4.0 for the arrangement", "known_error": "We have no test on such alloys, and in our tests on eight alloys of two metals, the mixing energy missed the measured or fitted one by 17 meV per atom on average, and by 48 in Cu–Au."}, "notes": ["In our tests on metals, r²SCAN made strong magnets' moments 14% too large on average, and gave moments to many that have no magnetic order, which can also shift a mixing energy.", "The distances are means over each shared site's 7 or 12 nearest atoms.", "Ta is spread evenly over 2 kinds of site, though real atoms may prefer one.", "The formation energy is relative to antiferromagnetic bcc Cr, bcc Ta and α-rhombohedral B.", "r²SCAN puts the magnetic metals Cr, Fe and Co too low in energy beside many of their compounds, so one that has been made can seem unstable, most of all where that element is among its competing phases. In our tests, the formation energies of CoSb, Co₂P, Zr₂Co, HfCo₂, FeGe, FeSi and Cr₃Si lay about 0.1 to 0.2 eV per atom above measured ones, but those of Pt's alloys with Cr or Fe (CrPt₃, FePt, FePt₃ and Fe₃Pt) lay about as far below."], "values": {"mixing_energy_meV_per_atom": 46.6, "interaction_parameter_eV_per_shared_site": 0.58, "formation_energy_eV_per_atom": -0.446, "net_spin_moment_μB_per_atom": null, "mean_sizes_of_spin_moments_in_atomic_spheres_μB": {"Cr": 1.54}, "density_g_per_cm3": 7.96, "volume_Å3_per_atom": 8.82, "volume_above_vegards_law_percent": 1.5, "mean_nearest_neighbour_distances_Å": {"Cr–B": 2.29, "Ta–B": 2.34}}, "structure": {"cell": {"a": 2.972, "b": 3.147, "c": 13.204}, "sites": [[{"Cr": 0.75, "Ta": 0.25}, "2a", 0, 0, 0], [{"Cr": 0.75, "Ta": 0.25}, "4j", 0.5, 0, 0.1854], ["B", "4i", 0, 0, 0.4343], ["B", "4j", 0.5, 0, 0.3618]], "relaxed_in": "r²SCAN", "starting_structure": "one between the relaxed Cr3B4 and Ta3B4, both begun in the structure of Cr3B4, which is a measured one from the Crystallography Open Database"}, "ground_state": {"method": "r²SCAN", "program": "dft", "energy_above_hull_meV_per_atom": 82}, "notes_on_the_results": {"notes": ["Among measured and predicted phases the hull is of CrB (I4_1/amd), Ta5B12 (R-3m) and Ta3B4 (Immm), and lies 35 meV per atom below the end members in this structure, from which the mixing energy is taken.", "The mixing energy takes the end members on the cell's own k-points, and would be 46.5 meV per atom with them on their usual meshes. In our tests on small cells of metals, the k-points left errors of up to 4 meV per atom in the mixing energy.", "The cell's spins were started in the antiferromagnetic order that was found for Cr3B4. No other start was tried, so a lower state may exist, and a real alloy's spins may be disordered. The mixing energy is taken from each end member's own lowest state, which for Ta3B4 has no moments.", "The cell's net moment of 0.06 μB per atom doesn't count as a value, since it depends on how this one arrangement shares the atoms between the two directions of spin.", "The structure is the supercell's average, in Cr3B4's symmetry, and the atoms lie up to 0.09 Å from its sites. A learned potential took the relaxation's first steps, and DFT finished it."]}, "run_times": {"this_property": ["r²SCAN single point, 10 runs (7 atoms): from 6 s (800 k-points, light settings) to 17 s (675 k-points, spin-polarised, light settings) on 4 vCPUs (AMD EPYC), summing to 97 s.", "r²SCAN single point, 17 runs (spin-polarised): from 6 s (7 atoms, 1,600 k-points) to 12 s (14 atoms, 756 k-points) on 16 vCPUs (AMD EPYC), summing to 2.4 min.", "r²SCAN relaxation, 6 runs (spin-polarised): from 8 s (7 atoms, 675 k-points, 6 steps) to 29 s (14 atoms, 288 k-points, 9 steps) on 16 vCPUs (AMD EPYC), summing to 98 s.", "r²SCAN single point, 2 runs (7 atoms, 800 k-points, spin-polarised, light settings): 33 to 56 s each on 4 vCPUs (AMD EPYC).", "r²SCAN single point, 3 runs (14 atoms, 400 k-points, spin-polarised, light settings): 20 to 82 s each on 16 vCPUs (AMD EPYC), summing to 2.7 min.", "r²SCAN relaxation (7 atoms, 576 k-points, spin-polarised, 11 steps): 2.5 min on 16 vCPUs (AMD EPYC).", "r²SCAN single point with band energies (14 atoms, 756 k-points, bands at 477 k-points, spin-polarised): 20 s on 16 vCPUs (AMD EPYC).", "The learned potential PET-MAD, first guess at the structure, which DFT may not use (7 atoms): 13 s on 4 vCPUs (AMD EPYC).", "r²SCAN single point, 6 runs (7 atoms): from 8 s (144 k-points, spin-polarised) to 45 s (1,440 k-points) on 4 vCPUs (Intel Xeon), summing to 1.8 min.", "r²SCAN single point, 2 runs (spin-polarised): 21 s (14 atoms, 720 k-points) and 3.4 min (56 atoms, 180 k-points) on 16 vCPUs (AMD EPYC).", "r²SCAN relaxation (7 atoms, 512 k-points, 7 steps): 16 s on 4 vCPUs (Intel Xeon).", "r²SCAN relaxation, 2 runs: 7 s (7 atoms, 1,296 k-points, 4 steps) and 4.6 min (56 atoms, 100 k-points, spin-polarised, 5 steps) on 16 vCPUs (AMD EPYC).", "r²SCAN single point with band energies (7 atoms, 640 k-points, bands at 512 k-points): 6 s on 16 vCPUs (AMD EPYC).", "The learned potential PET-OMat, relaxations of the shaken end members, with the choice of their supercell (56 atoms): 26 s on 4 vCPUs (AMD EPYC).", "icet and the learned potential PET-OMat, search for a special quasirandom structure, and its relaxation to start DFT from (56 atoms): 52 s on 4 vCPUs (AMD EPYC).", "Together these used 5.3 vCPU-hours.", "Its runs, timed or not, include those on its pure end members."]}}